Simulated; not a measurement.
{"material": "amorphous Al₇₇Y₂₃ oxide", "family": "amorphous high-κ oxides", "design": {"base": "Al", "second": "Y", "second_percent": 23, "third": null, "third_percent": 0, "fourth": null, "fourth_percent": 0, "nitrogen": 0}, "nominal_atomic_percent": {"Al": 30.8, "O": 60.0, "Y": 9.2}, "method": "One cell of this glass, which learned potentials quenched from the melt and DFT then relaxed. One cell's values scatter about the glass's. Springs kept the hot anions from pairing. So fast a quench leaves more disorder than a real glass has, and the composition may really crystallise or unmix. VASP then calculated the cells in r²SCAN+rVV10 at one k-point, without spin. A cell counts as relaxed if no force is over 0.15 eV/Å. A learned potential proposes how the ions follow a strain or a field, and directions in which it slides are pinned. That can leave one cell's modulus a fifth too high. The moduli are Voigt's averages, an upper bound. Neighbours are counted within 1.32 times the cation's usual distance to its three nearest anions, and their means are over the cations. The mean bond length averages each kind of bond's median. The formation energy is from the elements' crystals and molecules, whose runs had their own cutoff and k-meshes, with no correction. The electrons' responses are plain r²SCAN's. The spectrum is of independent electrons on a finer mesh, with the empty bands raised by HSE06's shift. Tauc's line is fitted where α is 30,000 to 200,000 per cm, and no gap is given where it ends well below the cells' lowest transitions. The index is at 633 nm, from ε∞ in a finite field, with that spectrum's dispersion.", "check_against_measurements": {"summary": "Against measurements on dense films and bulk glasses of oxides and oxynitrides, this method's mean error, and its root-mean-square error in a change, were: density 1% low and 5% (45 cases); Young's modulus 18% low and 21% (29 cases); index 1% high and 3% (34 cases); dielectric constant κ 3% low and 37% (76 cases); Tauc gap 13% low and 23% (31 cases, and 1 with no value). Over amorphous materials of all sorts, they were 1% high and 2% for 50 bond lengths, and 1% high and 13% for 53 coordination numbers. No formation energy or thermal conductivity was compared.", "properties": {"density": {"bar": "met", "least_change_taken_as_resolved": "12%"}, "Young's modulus": {"bar": "missed, with an error in a change of 21% (23% among films), against a bar of 11% and 64% for predicting no change", "least_change_taken_as_resolved": "26%"}, "refractive index": {"bar": "missed, with an error in a change of 4.1% among films, against a bar of 3.5% and 19% for predicting no change", "least_change_taken_as_resolved": "7%"}, "dielectric constant κ": {"bar": "missed, with an error in a change of 37% (45% among films), against a bar of 15% and 90% for predicting no change", "least_change_taken_as_resolved": "57%"}, "Tauc gap": {"bar": "missed, with an error in a change of 23%, against a bar of 9% and 39% for predicting no change", "least_change_taken_as_resolved": "26%"}, "mean bond length": {"bar": "missed, with an error in a change of 2.7% among films, against a bar of 2% and 22% for predicting no change", "least_change_taken_as_resolved": "4%"}, "mean coordination number": {"bar": "missed, with an error in a change of 13% (15% among films), against a bar of 10% and 69% for predicting no change", "least_change_taken_as_resolved": "17%"}}}, "atoms_in_the_cell": {"Al": 31, "O": 60, "Y": 9}, "density_g_per_cm3": 3.69, "youngs_modulus_gpa": 130.573, "mean_coordination": 4.875, "mean_bond_length_angstrom": 1.941, "formation_energy_ev_per_atom": -3.385, "bulk_modulus_gpa": 82.985, "shear_modulus_gpa": 52.746, "failures": [], "structure_from_the_learned_potential": {"cubic_cell_side_angstrom": 10.556, "positions_angstrom": {"Al": [[8.159, 4.506, 2.276], [0.221, 3.721, 6.864], [3.406, 4.077, 0.35], [0.362, 7.687, 2.843], [8.755, 8.812, 8.437], [2.08, 6.232, 9.24], [2.489, 9.416, 4.859], [6.584, 3.029, 7.543], [7.198, 0.881, 3.469], [3.915, 6.473, 4.472], [4.015, 10.551, 0.105], [1.835, 10.516, 2.398], [9.121, 6.17, 6.88], [9.358, 1.435, 8.424], [10.434, 7.391, 10.415], [0.856, 4.603, 1.909], [7.728, 7.28, 1.196], [8.218, 3.94, 5.142], [6.085, 10.005, 1.52], [1.587, 1.15, 6.454], [4.597, 5.438, 7.096], [3.873, 3.098, 8.13], [1.508, 6.669, 6.228], [2.315, 3.916, 4.633], [5.504, 5.384, 1.997], [6.541, 10.063, 8.519], [5.505, 8.286, 6.15], [5.486, 3.7, 4.483], [8.092, 7.07, 4.267], [4.614, 1.027, 3.259], [4.077, 0.44, 7.523]], "O": [[4.73, 1.052, 1.464], [7.503, 8.981, 1.308], [3.107, 4.617, 7.619], [2.643, 1.843, 7.769], [3.366, 10.27, 9.011], [8.142, 6.361, 2.636], [2.347, 5.735, 4.972], [3.372, 5.743, 10.33], [9.916, 1.241, 10.103], [0.02, 3.058, 8.465], [4.776, 3.949, 1.352], [6.947, 8.024, 5.172], [1.804, 8.789, 3.058], [1.241, 8.363, 5.77], [1.138, 3.715, 3.375], [1.743, 3.65, 0.681], [6.704, 3.471, 5.859], [10.119, 8.926, 9.469], [8.217, 5.364, 8.102], [5.152, 1.917, 7.548], [5.877, 10.218, 3.3], [2.294, 7.09, 7.73], [7.836, 2.514, 8.659], [5.841, 0.283, 9.924], [5.451, 9.829, 7.131], [8.449, 5.684, 5.319], [9.31, 7.901, 7.065], [6.116, 6.555, 0.82], [8.588, 3.346, 3.546], [3.97, 8.143, 5.103], [0.293, 0.491, 7.587], [0.243, 0.658, 2.348], [0.843, 0.338, 5.01], [10.16, 8.265, 1.397], [6.449, 4.66, 3.28], [5.282, 7.007, 7.433], [8.67, 6.711, 10.379], [9.401, 3.045, 6.043], [2.866, 10.363, 6.387], [7.42, 4.117, 0.668], [5.553, 4.352, 8.219], [1.764, 7.829, 10.153], [3.804, 2.737, 9.847], [4.906, 5.325, 5.37], [4.598, 9.094, 0.949], [0.221, 5.501, 6.678], [1.262, 6.302, 2.186], [0.415, 5.817, 9.62], [7.447, 0.97, 1.666], [7.124, 8.444, 8.909], [5.947, 2.055, 3.845], [3.09, 0.251, 3.653], [8.257, 10.505, 7.983], [4.216, 6.319, 2.787], [3.809, 3.151, 4.304], [2.307, 0.226, 0.725], [9.677, 7.919, 4.098], [8.62, 0.512, 4.363], [9.769, 4.452, 1.457], [1.396, 2.892, 5.81]], "Y": [[9.714, 9.584, 5.53], [10.323, 2.041, 3.996], [1.505, 1.843, 9.857], [9.322, 10.33, 1.014], [1.607, 9.128, 8.29], [9.245, 4.366, 9.863], [3.154, 7.531, 1.296], [6.563, 6.333, 9.195], [6.156, 2.383, 0.356]]}}, "structure_relaxed_by_dft": {"cubic_cell_side_angstrom": 10.533, "positions_angstrom": {"Al": [[8.154, 4.502, 2.257], [0.233, 3.72, 6.846], [3.429, 4.05, 0.374], [0.355, 7.674, 2.832], [8.736, 8.766, 8.435], [2.132, 6.111, 9.141], [2.469, 9.427, 4.835], [6.557, 3.044, 7.52], [7.187, 0.903, 3.492], [3.875, 6.462, 4.466], [4.041, 0.005, 0.086], [1.844, 10.488, 2.374], [9.072, 6.146, 6.856], [9.335, 1.427, 8.392], [10.461, 7.354, 10.366], [0.857, 4.595, 1.887], [7.739, 7.271, 1.181], [8.199, 3.929, 5.106], [6.047, 9.968, 1.616], [1.59, 1.156, 6.452], [4.491, 5.461, 7.135], [3.863, 3.086, 8.163], [1.468, 6.668, 6.186], [2.316, 3.887, 4.591], [5.498, 5.388, 2.009], [6.533, 10.046, 8.494], [5.48, 8.275, 6.127], [5.47, 3.715, 4.485], [8.077, 7.051, 4.238], [4.578, 1.124, 3.294], [4.082, 0.441, 7.501]], "O": [[4.733, 1.038, 1.489], [7.475, 8.96, 1.363], [3.02, 4.635, 7.782], [2.628, 1.836, 7.793], [3.396, 10.205, 8.975], [8.171, 6.343, 2.607], [2.307, 5.705, 4.949], [3.418, 5.712, 10.312], [9.876, 1.233, 10.078], [0.007, 3.037, 8.435], [4.776, 3.929, 1.406], [6.901, 7.961, 5.144], [1.794, 8.776, 3.057], [1.227, 8.368, 5.762], [1.138, 3.694, 3.345], [1.756, 3.645, 0.672], [6.689, 3.497, 5.848], [10.134, 8.887, 9.418], [8.153, 5.333, 8.064], [5.12, 1.934, 7.487], [5.839, 10.241, 3.376], [2.323, 7.055, 7.659], [7.811, 2.504, 8.621], [5.812, 0.322, 9.863], [5.462, 9.817, 7.092], [8.453, 5.666, 5.279], [9.259, 7.872, 7.041], [6.117, 6.553, 0.834], [8.565, 3.324, 3.513], [3.94, 8.125, 5.098], [0.276, 0.492, 7.547], [0.255, 0.665, 2.316], [0.858, 0.346, 4.995], [10.158, 8.244, 1.369], [6.442, 4.712, 3.318], [5.243, 7.008, 7.427], [8.673, 6.706, 10.327], [9.4, 3.051, 6.003], [2.878, 10.369, 6.354], [7.389, 4.126, 0.66], [5.479, 4.336, 8.197], [1.794, 7.766, 10.083], [3.838, 2.689, 9.871], [4.788, 5.267, 5.407], [4.601, 9.077, 0.954], [0.204, 5.496, 6.67], [1.255, 6.29, 2.17], [0.444, 5.77, 9.573], [7.431, 0.957, 1.689], [7.098, 8.43, 8.919], [5.971, 2.109, 3.826], [3.078, 0.268, 3.63], [8.248, 10.463, 7.968], [4.191, 6.305, 2.787], [3.805, 3.083, 4.244], [2.324, 0.216, 0.702], [9.653, 7.917, 4.086], [8.612, 0.518, 4.373], [9.753, 4.428, 1.43], [1.432, 2.901, 5.812]], "Y": [[9.7, 9.581, 5.548], [10.307, 2.026, 3.971], [1.48, 1.832, 9.866], [9.291, 10.302, 1.017], [1.632, 9.083, 8.257], [9.22, 4.352, 9.823], [3.15, 7.509, 1.259], [6.522, 6.317, 9.187], [6.145, 2.367, 0.377]]}}, "run_times": ["melt and quench on the learned potential PET-MAD-S 1.6, 6 runs (100 atoms): 2,880 to 4,367 s each on 4 vCPUs (AMD EPYC, Intel Xeon).", "r²SCAN+rVV10 relaxation in VASP, 6 runs (100 atoms): 228 to 473 s each on 16 vCPUs (AMD EPYC, Intel Xeon).", "r²SCAN response to a field in VASP, 4 runs (100 atoms): 593 to 1,290 s each on 16 vCPUs (AMD EPYC, Intel Xeon).", "r²SCAN+rVV10 force constants in VASP, 4 runs (100 atoms): 442 to 588 s each on 16 vCPUs (AMD EPYC, Intel Xeon).", "r²SCAN+rVV10 elastic constants in VASP, 6 runs (100 atoms): 570 to 870 s each on 16 vCPUs (AMD EPYC, Intel Xeon).", "HSE06 levels in VASP, 4 runs (100 atoms): 105 to 214 s each on 16 vCPUs (AMD EPYC, Intel Xeon).", "r²SCAN optical spectrum in VASP, 4 runs (100 atoms): 358 to 546 s each on 16 vCPUs (AMD EPYC, Intel Xeon)."]}